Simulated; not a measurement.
{"property": "XPS core-level shifts at a defect", "host": "zinc-blende AlAs", "formula": "AlAs", "space_group": "F-43m", "defect": "Ge on a site of Al", "symbol": "Ge_Al(+1)", "charge": 1, "series": ["Core-level shifts of the host's atoms around a guest on a site of Al in zinc-blende AlAs"], "method": "Every value is calculated by DFT, and not measured, in the plane-wave PAW program VASP 6.6.1. The cell has 216 sites, on a lattice from r²SCAN in our DFT code, with one mean-value k-point, a cutoff of 410 eV, a finer grid for the density than usual and the PAW files Al_GW, As_GW and Ge_d_GW. The start is the lowest state of this charge in an earlier search of many sites, shapes and spins, in r²SCAN and HSE06. Its relaxation is in the meta-GGA r²SCAN, as a closed shell. That state's bonds, charges and core levels are used to choose at most three atoms, within 5.5 Å of the defect. On that structure, r²SCAN, the screened hybrid HSE06 and the GGA PBEsol give each one's binding energy as the difference of two total energies (ΔSCF), without and with a whole core hole. Its electron leaves the cell, the valence electrons relax, and the atoms and the other core electrons are held. The hole has no spin, and there is no spin–orbit coupling. Such an energy holds a constant of the PAW file, so only its shift is given, from a reference in the same supercell. Our own code aligns each cell with the perfect one by its far atoms' core levels, and takes out the potential of a charged defect's images, as Kumagai and Oba's point charges (Phys. Rev. B 89, 195205) in the crystal's calculated static permittivity. Bader charges are from critic2, with the smooth valence density summed in the whole density's basins, so they can differ from all-electron ones. The warm-ups start from neutral atoms' density, which in a charged cell draws a harmless warning from VASP's mixer (BRMIX).", "definitions": "A positive shift is to a higher binding energy. It's that between two peaks of one sample, with one Fermi level, in the limit of few defects. A defect that moves the Fermi level also moves all the peaks together, which isn't counted. A charged defect's own potential is counted, with no screening by free carriers or by a nearby defect of the other sign. The initial-state part is from the Kohn–Sham core level in the ground state, and the screening part is the rest, which is negative where the electrons screen the hole better than at the reference. The final state is the one that an SCF with a closed shell reached, and there are no satellites, widths or intensities. Few atoms lie beside a dilute defect, so a shift doesn't show that its peak could be seen. A small v is a vacancy.", "lab_check": "This method missed its lab check, whose mark was a mean miss of 25%. On 36 shifts of a host's atom with one or two known bonds changed, r²SCAN's mean miss was 0.63 eV, or 56% of the measured shifts' mean size (59% in HSE06 and 52% in PBEsol). Of the 34 that were measured at 0.3 eV or more, it gave 33 the right sign and 1 almost no shift, but it gave the smaller shift of Si–H in silicon the wrong sign. All are lines of O, C, Si, Ge or As, so no metal's line was checked, and none was measured at a lone defect in a bulk crystal. They are of the same bond at a surface, at an interface or in a film, where its strain, screening and charge differ. Our shift was too large in 13 of the 14 where our defect was charged (mostly O–H), and too small in 15 of the 22 where it was neutral. On 6 shifts between two forms of a guest, mostly in heavily doped or implanted samples, r²SCAN's mean miss was 2.55 eV (89%), with every sign right. Most of that miss is from two shifts in SiO₂ between forms of opposite charge, which it made about 2.5 times too large.", "known_error": "In our tests in r²SCAN, a cell about twice as large moved 35 shifts at 16 charged defects by a mean 0.02 eV (1.5% of their mean size) and at most 0.08, and 12 shifts at 6 neutral ones by a mean 0.04 eV (6%) and at most 0.15, at a deep defect in silicon. A cutoff of 600 eV with harder PAW files for the light elements moved 20 shifts by a mean 0.01 eV (0.7%). Like atoms' core levels in the perfect cells differ by up to 0.04 eV, and mostly by under 0.01, so a shift of under 0.1 eV means little. Searching 47 defects again, with three times the random moves, found a state that was over 0.1 eV lower at 5 of their 154 stable charges (3%), all in oxides.", "notes": ["Ge's own line isn't given, as this defect is the reference for Ge's other forms in this crystal.", "With one k-point, atoms that should be alike beside a deep defect in silicon can differ in their places and shifts, and the most shifted of them is the one given. This host has shown the same error.", "This PAW file for As freezes the shallow 3d shell that holds the hole, which can put its shifts off, above all beside O or F. ", "In our tests on a few gas molecules, the frozen core of this PAW file for Al put two Al 2p shifts a mean 0.15 eV (12%) off all-electron ΔSCF's in PySCF."], "lines": [{"line": "As 3d", "atom": "As2", "which": "the As whose bonds the defect changes most, or one of several such, which is on or near a site of its own, 2.5 Å from the nearest part of the defect", "neighbours_in_r²SCAN": "1 Ge at 2.46 Å and 3 Al at 2.49 Å", "Bader_charge_in_r²SCAN_e": -1.51, "against": "the line of As in the perfect crystal", "shift_eV": {"r²SCAN": 0.72, "HSE06": 0.74, "PBEsol": 0.66}, "agreement_between_methods": "The three methods agree on the sign. They span 0.08 eV, or 11% of their mean size.", "parts_in_r²SCAN_eV": {"initial_state": 0.85, "screening": -0.13}, "alignment_and_images_included_in_r²SCAN_eV": 0.22, "reference_sites_in_r²SCAN": [{"neighbours": "4 Al at 2.46 Å", "Bader_charge_e": -2.01}]}, {"line": "Al 2p", "atom": "Al7", "which": "of the Al at and around the defect, the one with the largest initial-state shift, which is on or near a site of its own, 4.0 Å from the nearest part of the defect", "neighbours_in_r²SCAN": "4 As at 2.45 to 2.49 Å", "Bader_charge_in_r²SCAN_e": 2.01, "against": "the line of Al in the perfect crystal", "shift_eV": {"r²SCAN": 0.33, "HSE06": 0.33, "PBEsol": 0.31}, "agreement_between_methods": "The three methods agree on the sign. They span 0.02 eV, or 6% of their mean size.", "parts_in_r²SCAN_eV": {"initial_state": 0.33, "screening": 0.0}, "alignment_and_images_included_in_r²SCAN_eV": 0.21, "reference_sites_in_r²SCAN": [{"neighbours": "4 As at 2.46 Å", "Bader_charge_e": 2.01}]}], "structure_in_r²SCAN": {"shape": "One Ge lies on a 4-fold site of Al, with 4 As at 2.46 Å.", "largest_force_eV_per_Å": 0.01, "triplet_above_the_closed_shell_at_this_structure_and_k_point_eV": 1.89, "nearest_and_most_shifted_atoms": {"columns": "atom, x, y and z (Å from the defect's middle), Bader charge (e), and initial-state shift (eV; Al 2p and As 3d) from its own site in the perfect crystal, or for one of the defect's own atoms from its reference", "rows": ["Ge1 0.000 0.000 0.000 +0.54 –", "As2 1.423 1.420 1.422 -1.51 +0.85", "As3 -1.420 -1.423 1.422 -1.51 +0.85", "As4 1.422 -1.423 -1.420 -1.51 +0.85", "As5 -1.422 1.421 -1.422 -1.51 +0.85", "Al6 -2.852 2.851 0.031 +2.01 +0.33", "Al7 2.852 0.030 -2.850 +2.01 +0.33", "Al8 2.852 2.850 -0.030 +2.01 +0.33", "Al9 -2.851 0.030 2.852 +2.01 +0.33", "Al10 -0.030 2.850 2.852 +2.01 +0.33", "Al11 0.031 2.851 -2.852 +2.01 +0.33", "Al12 -0.030 -2.852 -2.850 +2.01 +0.33", "Al13 -2.851 -0.032 -2.851 +2.01 +0.33", "Al14 -2.850 -2.853 -0.030 +2.01 +0.33", "Al15 2.853 -0.033 2.853 +2.01 +0.33", "Al16 2.853 -2.853 0.033 +2.01 +0.33"]}, "primitive_cell_Å": ["2.8394 -2.8394 0.0000", "-2.8394 0.0000 -2.8393", "2.8394 2.8394 0.0000"], "supercell_matrix": [[-3, -6, -3], [-3, 0, 3], [-3, 0, -3]], "nearest_image_Å": 17}, "run_times": ["r²SCAN relaxation in VASP, with core levels and a triplet's single point (216 atoms): 1,074 s on 16 vCPUs (Intel Xeon).", "r²SCAN relaxation of the perfect cell in VASP, with core levels (216 atoms): 641 s on 16 vCPUs (AMD EPYC).", "r²SCAN single point in VASP, and its Bader charges in critic2, 2 runs (216 atoms): 754 to 927 s each on 16 vCPUs (AMD EPYC, Intel Xeon).", "r²SCAN single points without a core hole and with each, in VASP, from a semilocal warm-up, 3 runs (216 atoms): 555 to 1,470 s each on 16 vCPUs (AMD EPYC).", "HSE06 single point without a core hole, in VASP, from a semilocal warm-up, 2 runs (216 atoms): 1,441 to 1,551 s each on 16 vCPUs (AMD EPYC).", "HSE06 single point with a core hole, in VASP, from a semilocal warm-up, 4 runs (216 atoms): 1,433 to 2,459 s each on 16 vCPUs (AMD EPYC).", "PBEsol single points without a core hole and with each, in VASP, from a semilocal warm-up, 3 runs (216 atoms): 391 to 655 s each on 16 vCPUs (AMD EPYC, Intel Xeon).", "PBEsol single point without a core hole, in VASP, from a semilocal warm-up (216 atoms): 246 s on 16 vCPUs (AMD EPYC)."]}